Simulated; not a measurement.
{"material": "amorphous In₂₇Zn₂₇Al₂₅Sn₂₁ oxide", "family": "amorphous oxide semiconductors", "design": {"base": "Zn", "second": "Sn", "second_percent": 21, "third": "In", "third_percent": 27, "fourth": "Al", "fourth_percent": 25}, "nominal_atomic_percent": {"Al": 10.12, "In": 10.93, "O": 59.51, "Sn": 8.5, "Zn": 10.93}, "method": "One cell of this glass, which learned potentials quenched from the melt and DFT then relaxed. One cell's values scatter about the glass's. Springs kept the hot anions from pairing. So fast a quench leaves more disorder than a real glass has, and the composition may really crystallise or unmix. VASP then calculated the cells in r²SCAN+rVV10 at one k-point, without spin. A cell counts as relaxed if no force is over 0.15 eV/Å. A learned potential proposes how the ions follow a strain or a field, and directions in which it slides are pinned. That can leave one cell's modulus a fifth too high. The moduli are Voigt's averages, an upper bound. Neighbours are counted within 1.32 times the cation's usual distance to its three nearest anions, and their means are over the cations. The mean bond length averages each kind of bond's median. The formation energy is from the elements' crystals and molecules, whose runs had their own cutoff and k-meshes, with no correction. The electrons' responses are plain r²SCAN's. The spectrum is of independent electrons on a finer mesh, with the empty bands raised by HSE06's shift. Tauc's line is fitted where α is 30,000 to 200,000 per cm, and no gap is given where it ends well below the cells' lowest transitions. The index is at 633 nm, from ε∞ in a finite field, with that spectrum's dispersion.", "check_against_measurements": {"summary": "Against measurements on dense films and bulk glasses of oxides and oxynitrides, this method's mean error, and its root-mean-square error in a change, were: density 1% low and 5% (45 cases); Young's modulus 18% low and 21% (29 cases); index 1% high and 3% (34 cases); dielectric constant κ 3% low and 37% (76 cases); Tauc gap 13% low and 23% (31 cases, and 1 with no value). Over amorphous materials of all sorts, they were 1% high and 2% for 50 bond lengths, and 1% high and 13% for 53 coordination numbers. No formation energy or thermal conductivity was compared.", "properties": {"density": {"bar": "met", "least_change_taken_as_resolved": "12%"}, "Young's modulus": {"bar": "missed, with an error in a change of 21% (23% among films), against a bar of 11% and 64% for predicting no change", "least_change_taken_as_resolved": "26%"}, "refractive index": {"bar": "missed, with an error in a change of 4.1% among films, against a bar of 3.5% and 19% for predicting no change", "least_change_taken_as_resolved": "7%"}, "dielectric constant κ": {"bar": "missed, with an error in a change of 37% (45% among films), against a bar of 15% and 90% for predicting no change", "least_change_taken_as_resolved": "57%"}, "mean bond length": {"bar": "missed, with an error in a change of 2.7% among films, against a bar of 2% and 22% for predicting no change", "least_change_taken_as_resolved": "4%"}, "mean coordination number": {"bar": "missed, with an error in a change of 13% (15% among films), against a bar of 10% and 69% for predicting no change", "least_change_taken_as_resolved": "17%"}}}, "atoms_in_the_cell": {"Al": 10, "In": 10, "O": 59, "Sn": 9, "Zn": 11}, "density_g_per_cm3": 5.561, "youngs_modulus_gpa": 110.853, "mean_coordination": 4.9, "mean_bond_length_angstrom": 2.008, "formation_energy_ev_per_atom": -2.083, "bulk_modulus_gpa": 102.31, "shear_modulus_gpa": 42.008, "failures": [], "structure_from_the_learned_potential": {"cubic_cell_side_angstrom": 10.763, "positions_angstrom": {"Al": [[6.846, 0.451, 5.066], [3.509, 6.812, 4.858], [6.405, 0.622, 1.903], [0.402, 7.461, 3.74], [9.944, 7.811, 8.195], [4.048, 9.724, 9.134], [7.019, 4.871, 9.666], [4.523, 3.189, 2.269], [7.718, 6.291, 7.108], [9.085, 8.786, 5.523]], "In": [[2.385, 6.04, 2.033], [2.949, 4.026, 10.006], [3.387, 0.718, 4.401], [0.252, 1.395, 5.458], [0.906, 10.136, 2.778], [5.556, 1.851, 9.444], [2.46, 3.925, 4.995], [10.716, 3.213, 2.693], [4.748, 6.212, 7.404], [6.866, 8.012, 9.813]], "O": [[9.048, 8.95, 1.643], [6.343, 7.353, 6.461], [6.427, 5.235, 8.07], [10.284, 8.76, 9.822], [9.144, 7.08, 6.123], [7.062, 6.945, 2.484], [6.833, 10.575, 6.851], [0.363, 0.098, 0.802], [1.466, 0.612, 8.66], [9.446, 1.39, 6.756], [3.691, 2.641, 3.711], [1.839, 7.232, 4.664], [0.905, 4.907, 6.098], [4.111, 7.307, 0.882], [2.434, 2.236, 0.409], [6.973, 2.251, 5.597], [7.401, 1.878, 8.577], [10.688, 6.233, 8.694], [3.999, 4.549, 1.174], [9.73, 5.931, 0.88], [7.937, 5.051, 4.418], [8.69, 4.236, 9.722], [9.398, 9.361, 7.214], [6.026, 9.69, 1.922], [1.705, 10.387, 4.963], [9.591, 1.086, 9.666], [3.797, 5.334, 5.744], [0.486, 1.315, 3.371], [4.095, 6.576, 3.252], [3.056, 10.365, 2.442], [4.714, 0.133, 10.221], [8.522, 3.533, 2.165], [0.967, 8.123, 7.511], [1.631, 4.412, 3.088], [7.034, 1.226, 3.415], [6.447, 6.179, 10.703], [8.265, 7.158, 8.591], [5.168, 8.403, 8.649], [10.428, 3.015, 0.604], [8.667, 4.731, 6.987], [3.141, 5.839, 8.643], [9.883, 3.178, 4.647], [3.948, 10.464, 7.537], [1.689, 5.664, 0.108], [5.099, 1.721, 1.515], [10.215, 6.041, 3.629], [7.718, 9.88, 9.658], [2.7, 8.995, 9.941], [5.889, 4.161, 2.825], [5.153, 10.499, 4.933], [1.077, 7.91, 2.14], [7.846, 0.92, 0.892], [2.23, 2.062, 5.94], [6.449, 3.427, 10.567], [0.981, 3.533, 9.196], [10.376, 8.901, 4.312], [3.958, 2.815, 8.617], [7.784, 9.627, 4.657], [3.812, 8.038, 6.096]], "Sn": [[9.259, 10.268, 0.206], [9.784, 5.111, 5.38], [5.488, 5.985, 1.801], [8.446, 0.201, 8.023], [0.771, 1.691, 10.18], [5.366, 9.223, 6.58], [10.578, 4.93, 10.142], [7.408, 3.23, 3.887], [8.363, 2.722, 0.246]], "Zn": [[1.838, 8.815, 5.993], [8.087, 2.942, 7.04], [3.485, 0.732, 0.895], [8.587, 5.737, 2.522], [10.375, 7.697, 0.79], [4.25, 8.955, 1.837], [2.889, 7.135, 10.073], [7.496, 8.785, 2.889], [2.912, 1.455, 7.666], [1.149, 9.506, 8.942], [1.448, 6.058, 7.527]]}}, "structure_relaxed_by_dft": {"cubic_cell_side_angstrom": 10.741, "positions_angstrom": {"Al": [[6.814, 0.454, 5.063], [3.515, 6.823, 4.818], [6.386, 0.602, 1.902], [0.401, 7.434, 3.727], [9.9, 7.798, 8.172], [4.025, 9.68, 9.115], [7.025, 4.859, 9.639], [4.502, 3.172, 2.239], [7.705, 6.285, 7.098], [9.077, 8.782, 5.522]], "In": [[2.391, 6.05, 2.002], [2.947, 4.021, 9.96], [3.372, 0.702, 4.394], [0.248, 1.396, 5.463], [0.89, 10.114, 2.773], [5.536, 1.841, 9.52], [2.472, 3.912, 4.976], [10.709, 3.227, 2.698], [4.743, 6.174, 7.347], [6.829, 8.017, 9.824]], "O": [[9.042, 8.929, 1.647], [6.336, 7.332, 6.425], [6.415, 5.213, 8.047], [10.248, 8.746, 9.801], [9.146, 7.078, 6.139], [7.047, 6.926, 2.505], [6.805, 10.557, 6.84], [0.363, 0.101, 0.802], [1.455, 0.625, 8.628], [9.384, 1.398, 6.719], [3.692, 2.613, 3.688], [1.841, 7.218, 4.644], [0.93, 4.913, 6.074], [4.141, 7.282, 0.805], [2.458, 2.217, 0.4], [6.903, 2.257, 5.596], [7.35, 1.88, 8.578], [10.653, 6.225, 8.67], [3.99, 4.544, 1.166], [9.711, 5.904, 0.878], [7.904, 5.043, 4.448], [8.686, 4.209, 9.691], [9.368, 9.356, 7.211], [6.011, 9.646, 1.916], [1.683, 10.37, 4.962], [9.559, 1.109, 9.658], [3.859, 5.315, 5.637], [0.492, 1.321, 3.366], [4.113, 6.74, 3.196], [3.046, 10.304, 2.457], [4.705, 0.093, 10.208], [8.495, 3.527, 2.177], [0.95, 8.108, 7.486], [1.662, 4.419, 3.071], [6.998, 1.225, 3.415], [6.487, 6.162, 10.692], [8.221, 7.159, 8.583], [5.148, 8.366, 8.626], [10.419, 3.015, 0.617], [8.661, 4.725, 6.999], [3.14, 5.807, 8.587], [9.888, 3.179, 4.652], [3.924, 10.42, 7.517], [1.688, 5.648, 0.088], [5.099, 1.713, 1.471], [10.192, 6.012, 3.626], [7.692, 9.871, 9.643], [2.666, 8.975, 9.916], [5.848, 4.164, 2.825], [5.134, 10.455, 4.918], [1.081, 7.884, 2.13], [7.836, 0.909, 0.913], [2.232, 2.063, 5.93], [6.449, 3.44, 10.577], [0.985, 3.517, 9.169], [10.35, 8.875, 4.292], [3.983, 2.805, 8.604], [7.772, 9.618, 4.66], [3.8, 8.008, 6.092]], "Sn": [[9.24, 10.243, 0.204], [9.771, 5.094, 5.388], [5.489, 5.973, 1.771], [8.411, 0.223, 8.014], [0.776, 1.689, 10.165], [5.356, 9.194, 6.575], [10.562, 4.916, 10.11], [7.358, 3.237, 3.89], [8.361, 2.71, 0.257]], "Zn": [[1.845, 8.809, 5.992], [8.003, 2.961, 7.045], [3.463, 0.67, 0.904], [8.566, 5.725, 2.519], [10.361, 7.67, 0.772], [4.241, 8.849, 1.936], [2.888, 7.117, 10.011], [7.49, 8.766, 2.901], [2.936, 1.449, 7.646], [1.13, 9.5, 8.906], [1.443, 6.072, 7.502]]}}, "run_times": ["melt and quench on the learned potential PET-MAD-S 1.6 (with VASP's single points, to correct its pressure), 6 runs (99 to 104 atoms): 2,443 to 4,359 s each on 16 vCPUs (AMD EPYC).", "r²SCAN+rVV10 relaxation in VASP, 6 runs (99 to 104 atoms): 941 to 4,654 s each on 16 vCPUs (AMD EPYC).", "r²SCAN response to a field in VASP, 4 runs (99 to 104 atoms): 1,903 to 4,257 s each on 16 vCPUs (AMD EPYC).", "r²SCAN+rVV10 force constants in VASP, 4 runs (99 to 104 atoms): 1,683 to 2,133 s each on 16 vCPUs (AMD EPYC).", "r²SCAN+rVV10 elastic constants in VASP, 6 runs (99 to 104 atoms): 2,830 to 4,635 s each on 16 vCPUs (AMD EPYC).", "HSE06 levels in VASP, 4 runs (99 to 104 atoms): 245 to 368 s each on 16 vCPUs (AMD EPYC, Intel Xeon).", "r²SCAN optical spectrum in VASP, 4 runs (99 to 104 atoms): 1,367 to 2,274 s each on 16 vCPUs (AMD EPYC, Intel Xeon)."]}